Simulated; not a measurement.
{"formula": "BaNiHfS3", "space_group": "Cmcm", "property": "Bader charges", "method": {"name": "r²SCAN, with Bader's analysis of the density", "program": "our DFT code", "known_error": "In our tests on over 100 crystals, our DFT code's and VASP's mean charges of an element differed by 0.01 e in the median, and by about 0.3 e at most, in perchlorates, where our DFT code's match a calculation with all the electrons."}, "notes": ["A Bader charge is not an oxidation state: in a salt it's usually smaller, and in an alloy it also counts how the atoms share the space.", "Our own script averages the atoms' charges, and gives any maximum of the density on a bond between two like atoms of a non-metal or metalloid to those atoms.", "Electrons between the atoms, as in an electride, count as an atom's unless the density has a maximum there.", "The values leave out spin–orbit coupling."], "caution": "The crystal's structure or ground state is in some doubt; see the notes after the results.", "values": {"mean_charges_e": {"Ba": 1.43, "Ni": 0.24, "Hf": 2.12, "S": -1.27}, "mean_basin_volumes_Å3": {"Ba": 24.6, "Ni": 12.4, "Hf": 12.5, "S": 24.3}}, "structure": {"cell": {"a": 3.769, "b": 13.537, "c": 9.584}, "sites": [["Ba", "4c", 0, 0.2587, 0.25], ["Ni", "4c", 0, 0.5319, 0.25], ["Hf", "4a", 0, 0, 0], ["S", "4c", 0, 0.9382, 0.25], ["S", "8f", 0, 0.3734, 0.5561]], "relaxed_in": "r²SCAN", "starting_structure": "a calculated one from the Alexandria database"}, "ground_state": {"method": "r²SCAN", "program": "our DFT code", "energy_above_hull_meV_per_atom": 54, "magnetic_order": "none"}, "notes_on_the_results": {"notes": ["The remaining notes are on the crystal's structure and ground state.", "The ground state's bands, in r²SCAN, touch or overlap only slightly, and that functional can close a real gap."]}, "run_times": {"this_property": ["Our DFT code, r²SCAN single point with Bader charges (12 atoms, 432 k-points): 17 s on 16 vCPUs (AMD EPYC)."]}}